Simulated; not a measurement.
{"material": "amorphous Sn₅₆Al₃₉In₅ oxide", "nominal_atomic_percent": {"Al": 14.03, "In": 1.8, "O": 64.03, "Sn": 20.14}, "how_its_cells_were_made": "The learned potential PET-MAD-S 1.6 cooled 6 melts of about 100 atoms (starting temperature 3300 to 3700 K) at 74 to 82 K/ps, with its pressure corrected to DFT's, to 45% of their starting temperature, and then to 300 K in a few ps. VASP, in r²SCAN+rVV10 without spin, then relaxed each glass's atoms and volume at 0 K. Springs kept the hot anions from pairing. So fast a quench leaves more disorder than a real glass has, and the composition may really crystallise or unmix.", "cell": "Number 3 of 6. One cell's values scatter about the glass's.", "atoms_in_the_cell": {"Al": 14, "In": 2, "O": 64, "Sn": 20}, "structure": {"method": "A learned potential's quench, last relaxed in r²SCAN+rVV10 by our DFT code.", "cubic_cell_side_angstrom": 10.565, "positions_angstrom": {"Al": [[10.53, 8.62, 6.14], [6.26, 0.06, 4.68], [5.4, 6.24, 9.84], [8.9, 0.01, 6.84], [2.27, 9.93, 1.69], [1.49, 1.18, 9.86], [4.78, 2.68, 4.58], [2.74, 6.59, 1.04], [2.76, 4.44, 6.09], [7.45, 8.9, 9.5], [9.12, 6.72, 7.82], [2.03, 0.54, 4.0], [4.32, 8.51, 7.05], [2.3, 4.9, 3.24]], "In": [[10.5, 4.65, 4.97], [10.36, 3.43, 1.37]], "O": [[1.95, 6.04, 10.02], [9.01, 8.26, 8.86], [8.4, 9.71, 0.27], [7.43, 6.79, 7.23], [0.25, 0.75, 4.09], [2.77, 8.42, 0.88], [9.77, 7.19, 0.84], [6.25, 8.86, 3.97], [4.95, 0.93, 3.71], [1.51, 2.56, 0.48], [7.42, 0.63, 3.11], [8.78, 5.59, 9.17], [6.8, 7.36, 10.11], [8.03, 2.88, 9.54], [0.1, 10.27, 6.79], [1.6, 6.76, 2.58], [3.82, 10.05, 7.94], [8.75, 8.8, 6.13], [5.8, 9.57, 6.31], [8.89, 8.88, 3.18], [1.35, 3.4, 5.94], [6.82, 5.9, 4.88], [7.34, 3.79, 6.97], [4.03, 7.56, 8.72], [0.05, 3.8, 9.56], [6.39, 3.38, 4.03], [4.54, 6.78, 0.73], [7.83, 0.12, 8.27], [9.55, 2.05, 7.0], [5.25, 2.21, 8.42], [2.41, 5.16, 7.66], [5.82, 9.58, 9.27], [1.84, 2.07, 8.38], [2.68, 8.1, 6.4], [0.78, 4.04, 3.07], [2.59, 9.47, 3.47], [1.47, 8.74, 9.23], [2.88, 4.86, 1.6], [5.15, 2.59, 1.47], [9.7, 5.15, 6.84], [6.34, 4.89, 0.2], [4.11, 6.91, 3.44], [10.47, 0.42, 9.67], [6.61, 1.21, 0.11], [3.41, 3.4, 3.62], [7.98, 0.55, 5.44], [8.92, 3.45, 4.3], [5.27, 5.09, 8.53], [9.39, 6.08, 3.85], [2.59, 0.98, 5.57], [2.49, 1.07, 2.38], [3.72, 3.45, 10.17], [5.12, 9.52, 1.37], [2.17, 5.63, 4.88], [2.78, 0.23, 0.05], [5.77, 1.57, 5.85], [0.59, 8.1, 4.61], [9.38, 1.58, 1.39], [8.62, 4.49, 1.61], [5.1, 7.13, 6.24], [7.1, 6.56, 2.22], [0.22, 7.31, 7.28], [4.45, 4.02, 5.9], [0.45, 9.59, 1.59]], "Sn": [[10.27, 7.55, 2.8], [3.87, 9.25, 9.91], [6.99, 7.84, 5.57], [7.71, 4.92, 3.4], [5.93, 5.28, 6.7], [5.86, 0.76, 1.9], [9.41, 0.16, 2.83], [1.02, 1.54, 6.6], [5.64, 0.47, 7.77], [2.03, 4.05, 9.34], [8.07, 6.02, 0.4], [7.63, 2.52, 5.47], [9.12, 3.81, 8.17], [5.81, 3.15, 10.02], [3.2, 2.84, 1.61], [8.54, 1.05, 10.14], [10.32, 8.92, 10.28], [2.56, 7.67, 4.39], [5.49, 7.76, 2.32], [2.0, 7.1, 8.23]]}}, "density": {"method": "The volume that VASP's r²SCAN+rVV10 gave after the learned potential's quench.", "known_error": "It was 4% from the measured density (root mean square) in 45 oxide glasses and dense films.", "g_per_cm3": 5.64}, "thermal_conductivity": {"method": "Calculated by the harmonic theory of Allen and Feldman, in r²SCAN+rVV10 without spin, by our plane-wave PAW DFT code. That relaxed the cell's atoms again at its volume, to 0.003 eV/Å, and found its force constants by perturbation theory, at 500 eV and Γ. They were interpolated to 4×4×4 wavevectors, with the long-ranged forces of the Born charges. A mode's diffusivity sums its couplings to the others by the heat flux, and we gave that sum's delta function a Gaussian's standard deviation of 1.3 meV, which is four spacings of the lower half of the modes. The modes have Bose–Einstein statistics, and the structure is frozen at every temperature. Anharmonicity, the long free paths of sound waves, any electrons' heat and a film's interfaces are left out.", "known_error": "It usually reads low, and it failed its check on films. For about 55 bulk oxide glasses at room temperature, it gave a median 0.8 of the measured value, and 0.65 to 1.1 for eight in ten. About a quarter of those were measured as diffusivities, which we multiplied by our own heat capacities. For 19 oxide and nitride films the median was 0.8 too, but that range was 0.5 to 1.6, and it predicted the changes between one laboratory's films no better than assuming none. In–Zn and In–Ga–Zn oxides read 0.45 to 0.75, and no oxide of Hf or Zr could be checked. Other temperatures are nearly unchecked, and the cold values can be much lower still, as Si₃N₄'s was at 100 K.", "at_300_k_w_per_m_k": 0.83, "along_x_y_and_z_at_300_k_w_per_m_k": [0.78, 0.876, 0.835], "by_temperature_w_per_m_k": {"100 K": 0.394, "150 K": 0.556, "200 K": 0.677, "250 K": 0.766, "300 K": 0.83, "400 K": 0.913, "500 K": 0.96, "600 K": 0.988}}, "dielectric_response": {"method": "Perturbation theory in r²SCAN+rVV10 by our DFT code, on a shifted 2×2×2 mesh, with the ions' part from the harmonic modes at Γ. One soft mode can dominate that part in a cell.", "known_error": "These weren't themselves checked against measurements. In 356 oxide cells both constants were a median 2% above those of a method in VASP, whose static constant erred by about 25% against measured oxides. That one was 1.6 to 1.8 times too high for five of nine films with much La or Zr, and only 0.4 to 0.6 of the four highest measured constants, those of Nb₂O₅, SrTa₂O₆, LaLuO₃ and a bismuth borate.", "electronic_dielectric_constant": 3.8, "static_dielectric_constant": 13.0, "mean_born_charges_e": {"Al": 2.94, "In": 3.28, "O": -2.01, "Sn": 4.05}}, "run_times": ["r²SCAN+rVV10 relaxation, perturbation theory with a field and Allen–Feldman sums in our DFT code (100 atoms): 519 s on 16 vCPUs (AMD EPYC)."]}